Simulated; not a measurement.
{"formula": "Tl2AgMoCl6", "space_group": "R-3m", "property": "orbital make-up of the electronic states", "method": {"name": "r²SCAN+U+rVV10 (U = 2.7 eV on Mo), with Löwdin's projections of the states", "program": "our DFT code", "known_error": "In our tests on eleven compounds of Cr to Ni, VASP's U, which acts on other orbitals than our DFT code's, gave the d states 1 to 9 points more of the valence edge, in one made the lowest empty state another band's, and moved the d states' centre up by up to 0.4 eV and the anion's p down by up to 0.6 in the five where those were compared, while another choice of orbitals often changes a share by 10 to 60% of itself."}, "notes": ["Our DFT code projects the states on free atoms' orbitals, made orthogonal by Löwdin's method, and our own script averages over energy, so counts and shares are approximate.", "A shell's centre is the mean energy of the middle 80% of its filled states, over all its element's atoms, and its marks are the means around their 10% and 90% points. Its count includes its share of the bonds, so a formally empty shell has one too.", "Energies are from the valence-band top, and states are counted down to −12 eV, or −17 for Tl 6s, Tl 6p, Mo 4d and Cl 3p. A shell may have gaps between its marks, so its centre is a mean and needn't be a level. Weight in a distant band can pull a mark far out, and the centre too.", "The U lowers the filled states of the shell that it acts on and raises the empty ones, so these figures depend on its size.", "The shares of the highest filled and the lowest empty state are means over any states that are degenerate with them. Those within 0.3 eV can differ, since a flatter band nearby can outweigh that state.", "The rest of the states lies in shells that aren't named, such as most elements' outer s, or in no orbital, as between the atoms. Most metals' empty p shells aren't projected on, so their neighbours' counts and shares take in part of that weight.", "These states are calculated without spin–orbit coupling, which would split Tl 6p.", "The remaining notes are on the crystal's structure and ground state.", "r²SCAN+U+rVV10 can choose the wrong magnetic order, or give one to a crystal that really has none."], "caution": "The crystal's structure or ground state is in some doubt; see the notes after the results.", "structure": {"cell": {"a": 7.046, "c": 37.309}, "sites": [["Tl", "6c", 0, 0, 0.1335], ["Tl", "6c", 0, 0, 0.3021], ["Ag", "6c", 0, 0, 0.4152], ["Mo", "3a", 0, 0, 0], ["Mo", "3b", 0, 0, 0.5], ["Cl", "18h", 0.1644, 0.8356, 0.0379], ["Cl", "18h", 0.1678, 0.8322, 0.4626]], "relaxed_in": "r²SCAN+U+rVV10 (U = 2.7 eV on Mo)", "starting_structure": "a calculated one from the Alexandria database"}, "values": {"filled_shells": {"Tl 6s": {"electrons_per_atom": 2.0, "centre_eV": -3.65, "lower_mark_eV": -5.0, "upper_mark_eV": -1.5}, "Tl 6p": {"electrons_per_atom": 0.7, "centre_eV": null, "lower_mark_eV": null, "upper_mark_eV": -0.9}, "Ag 4d": {"electrons_per_atom": 9.9, "centre_eV": -1.86, "lower_mark_eV": -3.7, "upper_mark_eV": -0.4}, "Mo 4d": {"electrons_per_atom": 4.6, "centre_eV": -2.76, "lower_mark_eV": null, "upper_mark_eV": -0.3}, "Cl 3p": {"electrons_per_atom": 5.5, "centre_eV": -2.58, "lower_mark_eV": -4.4, "upper_mark_eV": -0.9}}, "shares_within_0.3_eV_of_the_valence_band_top_percent": {"Cl 3p": 48, "Ag 4d": 35, "Mo 4d": 13, "Tl 6p": 2, "Tl 6s": 1, "the rest": 2}, "shares_within_0.3_eV_of_the_conduction_band_bottom_percent": {"Mo 4d": 50, "Cl 3p": 16, "Tl 6p": 4, "Ag 4d": 1, "the rest": 29}, "shares_of_the_highest_filled_state_percent": {"Cl 3p": 51, "Ag 4d": 27, "Mo 4d": 16, "Tl 6s": 2, "Tl 6p": 2, "the rest": 1}, "shares_of_the_lowest_empty_state_percent": {"Mo 4d": 49, "Cl 3p": 11, "Tl 6p": 7, "the rest": 32}}, "ground_state": {"method": "r²SCAN+U+rVV10", "program": "our DFT code", "energy_above_hull_meV_per_atom": 10, "magnetic_order": "antiferromagnetic"}, "notes_on_the_results": {"notes": ["Part of Tl 6p lies far down, among the s bands, which pull its lower mark down to −14.9 eV, and can pull its centre too, which comes out at −5.01 eV, so neither is given as a value.", "Part of Mo 4d lies far down, among the s bands, which pull its lower mark down to −6.8 eV, so that isn't given as a value.", "The remaining notes are on the crystal's structure and ground state.", "The gap in r²SCAN+U+rVV10 may be too narrow, but a U on Mo or W can also open a gap in a crystal that is really a metal."]}, "run_times": {"this_property": ["Our DFT code, r²SCAN+U+rVV10 single point with density of states (40 atoms, 36 k-points, 200-point k-mesh for the density of states, spin-polarised): 5.1 min on 16 vCPUs (Intel Xeon)."]}}